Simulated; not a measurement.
{"title": "On FeCl₂(10-14), one Fe atom takes 2 acac in exchange for the surface's halide", "sort": "ligand exchange", "process": "A model of a step in thermal atomic layer etching. Materials and reagents are varied systematically, so this pair needn't be a known or workable etch.", "surface": "FeCl₂(10-14). The reacting atom is one of the top Fe atoms, chosen for its low coordination. It starts with 5 Cl as neighbours, of which no Cl is terminal.", "notation": "Each energy is that of its equation's right side less the left, so it's negative where energy is released. What isn't in square brackets is a gas. acac is acetylacetonate.", "series": [{"series": "On chlorides, heavier halides and chlorinated surfaces, a metal atom takes 2 acac in exchange for the surface's halide", "what_changes": "the surface", "here": "FeCl₂(10-14)"}, {"series": "On the (10-14) face of a dichloride of the CdCl₂ type, a metal atom takes 2 acac in exchange for the surface's halide", "what_changes": "the compound", "here": "FeCl₂"}, {"series": "On FeCl₂(10-14), one Fe atom takes 2 of an anionic ligand in exchange for the surface's halide", "what_changes": "the ligand", "here": "acac"}, {"series": "On FeCl₂(10-14), one Fe atom takes one acac after another", "what_changes": "their number", "here": 2}, {"series": "On chlorides, heavier halides and chlorinated surfaces, a metal atom takes as many acac as its valence", "what_changes": "the surface", "here": "FeCl₂(10-14)"}], "method": {"slab": "The slab was cut from the crystal, at r²SCAN+rVV10's lattice, as a stoichiometric and nonpolar one whose ending the learned potential PET-MAD chose. Both its sides were relaxed in r²SCAN+rVV10 before its lowest atoms were held. Its ions start in high spin, all parallel. The searches for lower electronic states keep that order, and no Hubbard U is used. For this record DFT relaxed all but the 18 held atoms of the slab's 72 (Fe₂₄Cl₄₈), in a periodic cell of 12.71 by 12.71 Å at 68° (1.50 nm²) that is 27.5 Å high.", "dft": "Plane-wave PAW DFT in our DFT code, with a cutoff of 570 eV (around which the plane waves fade out), the Γ point alone, Gaussian smearing of 0.02 eV and a dipole correction. Each gas is one molecule in a box, at the same cutoff. Structures were converged on r²SCAN+rVV10's own forces, to 0.03 eV/Å unless a doubt says otherwise, by our optimiser, in which a learned potential only chooses the next point. Each energy is then a single point with a search for lower electronic states, magnetic ones included. The values in HSE06-D3(BJ), rev-vdW-DF2 and RPBE are such single points on r²SCAN+rVV10's structures, and not those methods' own minima or saddles. RPBE has no dispersion term, so can put a state that dispersion binds, as it does a large adsorbed molecule, far too high.", "search": "Each changed surface was searched with the potential PET-MAD-S 1.6, learned from r²SCAN without spin, with D3(BJ) added, in 144 to 480 relaxations from random starts, short hot dynamics, ligands placed anew and hops of anions. That potential was shown Mg in place of Fe, and Zn for the reacting atom. The lowest forms were then annealed and ranked again by a second learned potential, for further starts. Only forms in which every ligand is whole and bonded to the reacting atom, and no other metal atom has moved by over 1.6 Å, were counted. Those counts include a deeper search, from new starts and with more moves of anions, for the surface with 2 acac on its Fe atom and 2 Cl fewer and the surface without its Fe atom and 2 Cl. The vacancy was also searched without the limit on moves, which gained 0.1 eV at most. Molecules' shapes and spins were searched with the learned potential OrbMol-v2. DFT relaxed the lowest one or few of each, and its own lowest is given. A lower form may exist.", "crystal": "The bulk crystal is FeCl₂ in the space group C2/m, relaxed in r²SCAN+rVV10, with a 7×7×7 mesh of k-points. It starts as a ferromagnet, and its largest moment in μB ends at 3.7 in HSE06-D3(BJ), 3.6 in RPBE, 3.5 in rev-vdW-DF2 and 3.6 in r²SCAN+rVV10."}, "known_errors": ["This sort missed our check against the temperatures at which chlorosilanes and TiCl₄ begin to etch fluoride powders, which tests only an order. Over 17 cases, the energy of an atom's whole removal from one flat face in r²SCAN+rVV10 put 28 of 38 like pairs (74%) in the measured order, where the mark was 75% and chance gives 50%. Those cases rest on seven slabs, and no other ligand or sort of surface was tested.", "A search with twice the effort and another seed led DFT to a form of one of the changed surfaces over 0.1 eV lower in 11 of 46 repeated cases (by up to 1.33 eV). Those repeats were made without any deeper search. On halides, slabs with 1.5 to 2.1 times the atoms changed 12 cases' energies by 0.076 eV on average (2.1% of their mean size), and by at most 0.22. VASP, on the same structures and where it found the same total moments, changed 26 cases' energies by 0.035 eV on average (1.3% of their mean size), and by at most 0.18. A finer k-mesh changed 24 cases' energies by 0.007 eV on average (0.2% of their mean size), and by at most 0.08.", "With two or more ligands on the atom, one search alone can miss a far lower form. ", "Molecules and crystals passed our check of the changes between like cases, against measured or tabulated enthalpies, which include the vibrations that these energies lack. r²SCAN+rVV10's mean errors, with their shares of the enthalpies' mean size, were 0.17 eV (5%) for 19 sublimations of halides, 0.10 eV (9%) for 13 gaseous dimers and adducts, 0.31 eV (33%) for 9 gas reactions that each exchange two to four F for Cl (half of it from InF₃ alone) and 0.33 eV (35%) for 4 reactions that form gaseous acetylacetonates. In the first two groups its values mostly lie above the enthalpies. On r²SCAN+rVV10's structures the four shares were 4, 8, 50 and 52% in HSE06-D3(BJ); 11, 10, 39 and 46% in rev-vdW-DF2; 43, 42, 41 and 53% in RPBE; 4, 5, 35 and 24% in ωB97M-V.", "Energies are electronic ones, extrapolated to no smearing, with no zero-point, thermal or entropy terms and no spin–orbit coupling. They hold for this slab and coverage, and the slab's size wasn't varied for this case.", "These are differences between minima. No barrier was calculated, nor any decomposition of the ligands, and each gas is the one written molecule, though some would condense or form larger ones."], "doubts": ["Some of these results are doubtful; see the notes after them."], "values": [{"quantity": "energy to take up the last ligand from its acid", "definition": "[the surface with 1 acac on its Fe atom and 1 Cl fewer] + Hacac → [the surface with 2 acac on its Fe atom and 2 Cl fewer] + HCl", "eV": {"r²SCAN+rVV10": 0.06, "HSE06-D3(BJ)": 0.15, "rev-vdW-DF2": 0.07, "RPBE": 1.06}, "agreement": "The 3 methods with dispersion agree on the sign, and span 0.09 eV. RPBE, without dispersion, has the same sign as r²SCAN+rVV10."}, {"quantity": "energy for the atom to leave with its ligands", "definition": "[the surface with 2 acac on its Fe atom and 2 Cl fewer] → [the surface without its Fe atom and 2 Cl] + Fe(acac)₂", "eV": {"r²SCAN+rVV10": 1.71, "HSE06-D3(BJ)": 2.94, "rev-vdW-DF2": 0.76, "RPBE": -1.7}, "agreement": "The 3 methods with dispersion agree on the sign, and span 2.18 eV, or 127% of r²SCAN+rVV10's value. RPBE, without dispersion, has the opposite sign to r²SCAN+rVV10."}, {"quantity": "energy for the atom to leave as its plain halide", "definition": "[the starting surface] → [the surface without its Fe atom and 2 Cl] + FeCl₂", "eV": {"r²SCAN+rVV10": 2.41, "HSE06-D3(BJ)": 3.52, "rev-vdW-DF2": 1.51, "RPBE": 0.19}, "agreement": "The 3 methods with dispersion agree on the sign, and span 2.01 eV, or 83% of r²SCAN+rVV10's value. RPBE, without dispersion, has the same sign as r²SCAN+rVV10."}, {"quantity": "energy of the whole removal from this site", "definition": "[the starting surface] + 2 Hacac → [the surface without its Fe atom and 2 Cl] + Fe(acac)₂ + 2 HCl", "eV": {"r²SCAN+rVV10": 1.83, "HSE06-D3(BJ)": 3.24, "rev-vdW-DF2": 1.06, "RPBE": 0.09}, "agreement": "The 3 methods with dispersion agree on the sign, and span 2.18 eV, or 119% of r²SCAN+rVV10's value. RPBE, without dispersion, has the same sign as r²SCAN+rVV10."}, {"quantity": "energy of the whole removal from the bulk crystal", "definition": "[one Fe atom's share of the bulk crystal] + 2 Hacac → Fe(acac)₂ + 2 HCl", "eV": {"r²SCAN+rVV10": 1.57, "HSE06-D3(BJ)": 1.94, "rev-vdW-DF2": 1.42, "RPBE": 0.59}, "agreement": "The 3 methods with dispersion agree on the sign, and span 0.52 eV, or 33% of r²SCAN+rVV10's value. RPBE, without dispersion, has the same sign as r²SCAN+rVV10."}], "notes": ["In RPBE and rev-vdW-DF2 a slab has next to no gap where r²SCAN+rVV10 gives it one, so those values are less sure.", "HSE06-D3(BJ)'s values are less sure, since the program warned of the starting surface, the surface with 1 acac on its Fe atom and 1 Cl fewer, the surface with 2 acac on its Fe atom and 2 Cl fewer and the surface without its Fe atom and 2 Cl (dispersion reference change).", "D3's coefficients for Fe switch near these structures, by a step of about 0.16 eV for each such atom, so HSE06-D3(BJ)'s values, and any that build on them, are less sure."], "states": {"about": "All of these are r²SCAN+rVV10's, unless a key names another method. An atom's number is its place in the cell, and a bonded neighbour is any atom within about 1.3 times the sum of the covalent radii. Atoms' moments are Hirshfeld's. A slab's gap and edges are those of the whole thin slab at its k-points, surface states and underside included, so they aren't the material's own. Where a molecule has no bound empty level, its LUMO is a state of its box. The dipole is the whole cell's, and is positive where its positive end is on top. Numbers differ from state to state. Positions are those of the reacting atom, its ligands and their bonded neighbours, or of the atoms around a vacancy, with the vacuum along +z.", "each": [{"state": "the starting surface", "formula": "Fe₂₄Cl₄₈", "bonded_neighbours_Å": {"Fe22": "Cl62 2.31, Cl58 2.39, Cl61 2.39, Cl59 2.41, Cl60 2.60"}, "bonds_that_tie_it_to_the_surface_Å": {"Fe22": [2.31, 2.39, 2.39, 2.41, 2.6]}, "bader_charges_e": {"Fe22": 1.3}, "moments_muB": {"cell": 96.0, "Fe22": 3.62, "sizes on the other Fe": "3.60 to 3.62"}, "gap_eV": {"r²SCAN+rVV10": 0.73, "HSE06-D3(BJ)": 3.29}, "band_edges_from_the_vacuum_eV": {"r²SCAN+rVV10": {"highest_filled": -5.53, "lowest_empty": -4.8}, "HSE06-D3(BJ)": {"highest_filled": -7.01, "lowest_empty": -3.72}}, "dipole_e_Å": 0.0, "positions_Å": "Fe22 0.01 0.09 13.73; Cl58 -0.02 -0.10 11.35; Cl59 2.34 -0.48 13.88; Cl60 -0.56 -2.44 13.88; Cl61 0.69 2.32 14.27; Cl62 -2.22 0.36 14.27"}, {"state": "the surface with 1 acac on its Fe atom and 1 Cl fewer", "formula": "Fe₂₄C₅H₇O₂Cl₄₇", "other_starts_relaxed_by_dft_lie_higher_by_eV": [0.0, 0.0, 0.31], "bonded_neighbours_Å": {"Fe22": "O78 2.02, Cl58 2.39, Cl59 2.44, Cl60 2.45, Cl61 2.47"}, "bonds_that_tie_it_to_the_surface_Å": {"Fe22": [2.39, 2.44, 2.45, 2.47]}, "ligands'_bonds_to_metal_atoms_Å": ["acac: O72–Fe14 1.97, O78–Fe14 2.16, O78–Fe22 2.02"], "rise_from_its_starting_place_Å": 0.06, "bader_charges_e": {"Fe22": 1.34, "O72": -1.22, "O78": -1.26, "sum over the ligands": -0.66}, "moments_muB": {"cell": 96.0, "Fe22": 3.62, "sizes on the other Fe": "3.59 to 3.64"}, "gap_eV": {"r²SCAN+rVV10": 0.54, "HSE06-D3(BJ)": 2.91}, "dipole_e_Å": 0.66}, {"state": "the surface with 2 acac on its Fe atom and 2 Cl fewer", "formula": "Fe₂₄C₁₀H₁₄O₄Cl₄₆", "other_starts_relaxed_by_dft_lie_higher_by_eV": [0.16, 0.2], "bonded_neighbours_Å": {"Fe22": "O85 1.94, O77 2.09, O71 2.10, Cl59 2.46, Cl60 2.47, Cl58 2.58"}, "bonds_that_tie_it_to_the_surface_Å": {"Fe22": [2.46, 2.47, 2.58]}, "ligands'_bonds_to_metal_atoms_Å": ["acac: O71–Fe21 2.11, O71–Fe22 2.10, O77–Fe14 2.22, O77–Fe22 2.09", "acac: O85–Fe22 1.94, O91–Fe14 1.93"], "rise_from_its_starting_place_Å": 0.43, "bader_charges_e": {"Fe22": 1.45, "O71": -1.26, "O77": -1.24, "O85": -1.25, "O91": -1.25, "sum over the ligands": -1.36}, "moments_muB": {"cell": 96.0, "Fe22": 3.61, "sizes on the other Fe": "3.59 to 3.63"}, "gap_eV": {"r²SCAN+rVV10": 0.22, "HSE06-D3(BJ)": 2.66}, "band_edges_from_the_vacuum_eV": {"r²SCAN+rVV10": {"highest_filled": -4.02, "lowest_empty": -3.81}, "HSE06-D3(BJ)": {"highest_filled": -5.42, "lowest_empty": -2.76}}, "dipole_e_Å": 0.77, "positions_Å": "Fe14 -2.77 -1.97 14.16; Fe21 2.73 1.89 13.76; Fe22 0.22 -0.35 14.16; Cl58 0.11 -0.13 11.59; Cl59 -0.37 -2.71 13.77; Cl60 2.67 -0.50 13.93; O71 0.70 1.69 14.28; C72 -0.09 2.44 15.00; C73 0.50 3.68 15.56; C74 -1.41 2.13 15.30; C75 -2.20 1.01 14.97; C76 -3.55 0.91 15.59; O77 -1.83 0.05 14.20; H78 1.39 3.43 16.14; H79 -0.20 4.22 16.19; H80 0.83 4.34 14.75; H81 -1.91 2.86 15.92; H82 -3.58 0.02 16.22; H83 -4.31 0.78 14.82; H84 -3.79 1.79 16.19; O85 0.19 -0.74 16.06; C86 0.50 -1.70 16.84; C87 1.92 -1.76 17.31; C88 -0.39 -2.70 17.26; C89 -1.72 -2.89 16.84; C90 -2.47 -4.08 17.36; O91 -2.34 -2.13 16.04; H92 2.54 -2.13 16.48; H93 2.06 -2.41 18.17; H94 2.28 -0.75 17.54; H95 0.00 -3.43 17.95; H96 -2.48 -4.84 16.57; H97 -3.50 -3.80 17.55; H98 -2.01 -4.51 18.25"}, {"state": "Hacac", "formula": "C₅H₈O₂", "bonded_neighbours_Å": {"H1": "O8 1.03"}, "bader_charges_e": {"H1": 0.65, "O8": -1.2}}, {"state": "HCl", "formula": "HCl", "bonded_neighbours_Å": {"H1": "Cl2 1.28"}, "bader_charges_e": {"H1": 0.29, "Cl2": -0.29}}, {"state": "the surface without its Fe atom and 2 Cl", "formula": "Fe₂₃Cl₄₆", "other_starts_relaxed_by_dft_lie_higher_by_eV": [0.99], "bonded_neighbours_Å": {"Cl57": "Fe23 2.36, Fe22 2.37", "Cl58": "Fe21 2.25, Fe22 2.45", "Cl59": "Fe14 2.23, Fe23 2.47", "Fe22": "Cl57 2.37, Cl58 2.45, Cl51 2.47, Cl47 2.47, Cl56 2.51, Cl45 2.57", "Fe23": "Cl57 2.36, Cl54 2.46, Cl51 2.47, Cl59 2.47, Cl43 2.53, Cl49 2.56", "Fe21": "Cl58 2.25, Cl63 2.27, Cl56 2.31, Cl55 2.32", "Fe14": "Cl59 2.23, Cl60 2.28, Cl43 2.31, Cl44 2.35"}, "moments_muB": {"cell": 92.0, "sizes on the other Fe": "3.52 to 3.66"}, "gap_eV": {"r²SCAN+rVV10": 0.65, "HSE06-D3(BJ)": 3.09}, "dipole_e_Å": 0.1, "positions_Å": "Fe14 1.84 9.20 13.54; Fe21 8.32 13.50 13.52; Fe22 7.15 11.31 11.53; Fe23 4.30 9.38 11.49; Cl57 4.81 11.68 11.45; Cl58 7.26 11.57 13.97; Cl59 4.03 9.35 13.95"}, {"state": "Fe(acac)₂", "formula": "FeC₁₀H₁₄O₄", "other_starts_relaxed_by_dft_lie_higher_by_eV": [0.0], "bonded_neighbours_Å": {"Fe1": "O8 1.92, O22 1.92, O2 1.92, O16 1.92"}, "bader_charges_e": {"Fe1": 1.54, "O2": -1.24, "O8": -1.23, "O16": -1.24, "O22": -1.23}, "moments_muB": {"molecule": 4.0, "Fe1": 3.65, "O2": 0.11, "O8": 0.11, "O16": 0.11}, "homo_lumo_gap_eV": {"r²SCAN+rVV10": 1.68, "HSE06-D3(BJ)": 3.25}, "positions_Å": "Fe1 10.73 9.81 10.73; O2 11.15 10.07 8.87; C3 11.85 9.29 8.13; C4 12.02 9.73 6.71; C5 12.43 8.09 8.57; C6 12.33 7.58 9.87; C7 13.00 6.29 10.23; O8 11.70 8.15 10.83; H9 12.62 9.04 6.13; H10 12.49 10.72 6.70; H11 11.04 9.84 6.25; H12 12.99 7.52 7.85; H13 13.52 5.84 9.38; H14 12.25 5.59 10.60; H15 13.70 6.46 11.04; O16 8.88 9.82 11.26; C17 8.34 10.57 12.15; C18 6.87 10.36 12.36; C19 9.03 11.54 12.88; C20 10.40 11.82 12.76; C21 11.02 12.89 13.61; O22 11.19 11.22 11.96; H23 6.47 11.02 13.13; H24 6.70 9.32 12.65; H25 6.34 10.52 11.42; H26 8.46 12.12 13.60; H27 10.31 13.37 14.27; H28 11.48 13.64 12.96; H29 11.83 12.46 14.20"}, {"state": "FeCl₂", "formula": "FeCl₂", "bonded_neighbours_Å": {"Fe1": "Cl2 2.11, Cl3 2.11"}, "bader_charges_e": {"Fe1": 1.21, "Cl3": -0.6}, "moments_muB": {"molecule": 4.0, "Fe1": 3.66, "Cl2": 0.17, "Cl3": 0.17}}]}, "notes_on_the_results": {"doubts": ["In the surface without its Fe atom and 2 Cl two Fe atoms are only 2.65 Å apart, against 3.41 at the start, so they may have bonded.", "Against the bulk crystal the vacancy costs 0.25 eV in r²SCAN+rVV10 but 1.29 in HSE06-D3(BJ), so its form may be peculiar to the former."]}, "run_times": ["r²SCAN+rVV10 relaxation in our DFT code, with the learned potential PET-MAD choosing the steps, 12 runs (69 to 98 atoms): 390 to 5,257 s each on 16 vCPUs (AMD EPYC, Intel Xeon).", "r²SCAN+rVV10 single point in our DFT code, with a search for lower electronic states, 12 runs (69 to 98 atoms): 267 to 1,152 s each on 16 vCPUs (AMD EPYC, Intel Xeon, Intel Xeon 6975P-C, Intel Xeon Platinum 8488C).", "search for low forms with the learned potential PET-MAD and D3(BJ), 7 runs (69 to 98 atoms): 476 to 2,282 s each on 16 vCPUs (AMD EPYC, Intel Xeon).", "search for low forms with the learned potential PET-MAD and D3(BJ) (72 atoms): 801 s on 32 vCPUs (Intel Xeon).", "rev-vdW-DF2 single point in our DFT code, with a search for lower electronic states, 5 runs (69 to 98 atoms): 114 to 414 s each on 16 vCPUs (AMD EPYC, AMD EPYC 9755, Intel Xeon).", "RPBE single point in our DFT code, with a search for lower electronic states, 5 runs (69 to 98 atoms): 156 to 411 s each on 16 vCPUs (AMD EPYC, AMD EPYC 9755).", "HSE06-D3(BJ) single point in our DFT code, with a search for lower electronic states, 3 runs (69 to 72 atoms): 55 to 69 s each on one H200.", "anneals by molecular dynamics, and relaxations with a learned potential, and not DFT, 4 runs (69 to 98 atoms): 86 to 165 s each on one shared H100.", "HSE06-D3(BJ) single point in our DFT code, with a search for lower electronic states, 2 runs (85 to 98 atoms): 71 to 83 s each on one H100.", "search for a molecule's low forms with the learned potential OrbMol-v2, 4 runs (2 to 29 atoms): 9 to 449 s each on 8 vCPUs (AMD EPYC).", "r²SCAN+rVV10 relaxation of a molecule in our DFT code, with the learned potential OrbMol-v2 choosing the steps, 5 runs (2 to 29 atoms): 13 to 1,484 s each on 16 vCPUs (AMD EPYC, Intel Xeon).", "r²SCAN+rVV10 single point of a molecule in our DFT code, with a search for lower electronic states, 3 runs (2 to 15 atoms): 37 to 71 s each on 8 vCPUs (AMD EPYC).", "rev-vdW-DF2 single point of a molecule in our DFT code, with a search for lower electronic states, 3 runs (2 to 15 atoms): 21 to 40 s each on 8 vCPUs (AMD EPYC).", "RPBE single point of a molecule in our DFT code, with a search for lower electronic states, 3 runs (2 to 15 atoms): 9 to 18 s each on 8 vCPUs (AMD EPYC).", "HSE06-D3(BJ) single point of a molecule in our DFT code, with a search for lower electronic states, 2 runs (3 to 15 atoms): 13 s each on one H200.", "ωB97M-V single point of a molecule in our DFT code, with a search for lower electronic states (15 atoms): 21 s on one H200.", "HSE06-D3(BJ) single point of a molecule in our DFT code, with a search for lower electronic states (2 atoms): 17 s on 8 vCPUs (AMD EPYC).", "ωB97M-V single point of a molecule in our DFT code, with a search for lower electronic states (2 atoms): 60 s on 8 vCPUs (AMD EPYC).", "r²SCAN+rVV10 single point of a molecule in our DFT code, with a search for lower electronic states, 2 runs (29 atoms): 381 to 540 s each on 16 vCPUs (Intel Xeon).", "rev-vdW-DF2 single point of a molecule in our DFT code, with a search for lower electronic states (29 atoms): 143 s on 16 vCPUs (Intel Xeon).", "RPBE single point of a molecule in our DFT code, with a search for lower electronic states (29 atoms): 75 s on 16 vCPUs (AMD EPYC).", "HSE06-D3(BJ) single point of a molecule in our DFT code, with a search for lower electronic states (29 atoms): 21 s on one H100.", "ωB97M-V single point of a molecule in our DFT code, with a search for lower electronic states, 2 runs (3 to 29 atoms): 23 to 55 s each on one H100.", "r²SCAN+rVV10 single point of the bulk crystal in our DFT code, with a search for lower electronic states (3 atoms): 26 s on 16 vCPUs (AMD EPYC).", "rev-vdW-DF2 single point of the bulk crystal in our DFT code, with a search for lower electronic states (3 atoms): 12 s on 16 vCPUs (AMD EPYC).", "RPBE single point of the bulk crystal in our DFT code, with a search for lower electronic states (3 atoms): 18 s on 16 vCPUs (AMD EPYC).", "HSE06-D3(BJ) single point of the bulk crystal in our DFT code, with a search for lower electronic states (3 atoms): 410 s on 16 vCPUs (AMD EPYC)."]}